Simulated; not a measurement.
{"material": "rutile TiO₂ with 2 Lu for Ti and 1 O vacancy in 12 formula units, in the lowest arrangement found, stress-free", "wanted": "its permittivity, soft modes and gap, as a capacitor's dielectric", "series": ["rutile TiO₂ with 2 M for Ti and 1 O vacancy in 12 formula units, in the lowest arrangement found, stress-free: M changes", "rutile TiO₂ with n times 2 Lu for Ti and 1 O vacancy, in the lowest arrangement found, stress-free: the share changes"], "method": "Plane-wave PAW DFT in VASP 6.6.1 (a patched build, r10 and r13), at 0 K and without spin, in a neutral periodic cell, Ti₁₀Lu₂O₂₃. It has a cutoff of 600 eV, mostly the GW potentials, a correction for Pulay stress, and 8 k-points, moved a quarter of a step off Γ. The 4f shell of Lu is held in the core. The learned potential PET-MAD relaxed all 38 distinct arrangements of the added and missing atoms. It then searched for distortions from 212 shaken starts, and PBEsol relaxed its lowest 7 minima and went on from the lowest. The arrangements had two searches, of which the second and longer favoured symmetric ones, and replaced the first only if PBEsol put it 3 meV per formula unit lower. As the cell repeats, its added Lu atoms form endless sheets of sites under 4.7 Å apart. Each functional relaxed the atoms and the lattice itself, and went on downhill wherever a vibration at Γ was unstable, alone or with a strain, whose stiffness was taken from the learned potential. So only distortions with this cell's period were tried. Force constants are by central differences: along all 102 directions in PBEsol, and along the soft and polar ones (20 in r²SCAN+rVV10 and 21 in the LDA) in the others, with PBEsol's between the rest. Optical permittivities and Born charges are by perturbation theory, which VASP doesn't have for meta-GGAs. So each permittivity that is labelled r²SCAN+rVV10 has that functional's structure and forces, but PBEsol's optical part and Born charges on that structure. For fields of 1 MV/cm, the atoms are relaxed at fixed strain under the field's forces on their zero-field Born charges, with the symmetry that the field leaves. Gaps are on a finer mesh through Γ. A hybrid's is for the r²SCAN+rVV10 structure, as PBEsol's gap there plus the hybrid's change from it on a coarse mesh. The dielectric-dependent hybrid is PBE0 with its share of exact exchange set to 1 over PBEsol's mean optical permittivity there.", "definitions": "Permittivities are relative and at fixed strain, for one domain with classical ions at 0 K, and have no part from moving walls, hopping defects or carriers. a, b and c are the conventional axes of the ideal rutile structure, as this cell deforms them. Where it shears them, values along a, b and c are along the three perpendicular directions that lie nearest to them. A mean is a third of the trace. A numerical range is for every force constant being 0.1 eV/Å² stiffer or softer, and a permittivity is given as over a value where a direction that carries a dipole is too flat to resolve. The permittivity between two fields is the change in electric displacement over the change in field, each applied to the relaxed cell. An axis's soft mode is the lowest transverse vibration that gives at least a tenth of the ions' permittivity along it, or else the one that gives most. Where several give about a tenth, a slight change in the forces can change which that is. A negative frequency is an imaginary one. A polar distortion is one that allows a polarisation which the ions on their ideal sites wouldn't, and may be only a dopant's off-centring. Shifts are from the nearest ideal sites, less the anions' mean shift. Their polarisation has no part from the electrons, and includes that of the atoms that move around a dopant or vacancy, which isn't ferroelectricity. Space groups hold within 0.012 Å, and coordinations are Hoppe's effective ones. A cell's framework is the bonds of the cations on Ti's sites, up to 1.3 times each one's mean length. The cell counts as its phase while it keeps most of the ideal framework's bonds, gains few others, and keeps roughly its shape, so it may be tilted, distorted, or rebuilt around a dopant.", "known_errors": ["Against measurements, where the first method is judged by marks that were set beforehand. In these checks alone, a cell with any polar distortion counts as having a 1/ε of 0, since none of the measured crystals is ferroelectric.", "1/ε of rutile, anatase, SnO₂ and GeO₂ at room temperature, in r²SCAN+rVV10, PBEsol and the LDA: 7 values are off by a mean 27%, 31% and 21%, or with signs −23%, −31% and −19% (mark 20%). That misses.", "1/ε of rutile, titanates and BaZrO₃ under 50 K, in r²SCAN+rVV10, PBEsol and the LDA: 6 values are off by a mean 32%, 49% and 31%, or with signs −27%, −49% and −2.7% (mark 20%). That misses.", "1/ε between undoped oxides or their axes, in r²SCAN+rVV10, PBEsol and the LDA: 20 changes are off by 23%, 24% and 26% of their mean size (mark 50%); the sign is right in 20, 20 and 20 of 20 (mark 80%). That passes. Scored again afterwards, with each polar cell's own permittivity: 20 changes are off by 24%, 26% and 26% of their mean size; the sign is right in 20, 19 and 20 of 20.", "1/ε with doping or alloying, in rutile, perovskites and MgO, where Al in rutile has only a sign, in r²SCAN+rVV10, PBEsol and the LDA: 7 changes are off by 132%, 122% and 136% of their mean size (mark 50%); the sign is right in 8, 5 and 7 of 10 (mark 80%). That misses. Scored again afterwards, with each polar cell's own permittivity: 7 changes are off by 62%, 72% and 63% of their mean size; the sign is right in 8, 6 and 7 of 10.", "SrTiO₃'s permittivity between ±1 MV/cm at room temperature, from a fit that is probably extrapolated, and which of two directions in rutile a field lowers more, in r²SCAN+rVV10, PBEsol and the LDA: 1 value is off by 39%, 54% and 17%, or with signs 39%, 54% and 17% (mark 30%); the sign is right in 1, 1 and 1 of 1 (mark 100%). That misses.", "Undoped oxides' soft modes at room temperature, in r²SCAN+rVV10, PBEsol and the LDA: 11 values are off by a mean 17%, 27% and 15%, or with signs −14%, −27% and −9% (mark 15%). That misses.", "Undoped oxides' lattice constants at room temperature, in r²SCAN+rVV10, PBEsol and the LDA: 12 values are off by a mean 0.2%, 0.3% and 1.2%, or with signs −0.2%, −0.3% and −1.2% (mark 0.5%). That passes.", "Undoped oxides' optical permittivity, which for the first method is PBEsol's on its structure, in r²SCAN+rVV10, PBEsol and the LDA: 7 values are off by a mean 15%, 16% and 15%, or with signs 15%, 16% and 15% (mark 10%). That misses.", "Undoped oxides' gaps, mostly optical ones, in HSE06, the dielectric-dependent hybrid, r²SCAN+rVV10, PBEsol and the LDA: 18 values are off by a mean 8%, 6%, 29%, 42% and 40%, or with signs −2.6%, 3.0%, −29%, −42% and −40% (mark 10%); 11 changes are off by 38%, 20%, 38%, 48% and 43% of their mean size (mark 50%); the sign is right in 10, 11, 10, 9 and 10 of 11 (mark 80%). That passes.", "Undoped rutile TiO₂ is much too soft here. Its permittivity in r²SCAN+rVV10 is about 270 along a and 440 along c, against a measured 90 and 167 at room temperature, and 115 and 251 at 4 K (Samara and Peercy). So it probably turns polar too readily with strain or dopants. In PBEsol even the stress-free crystal distorts, by its vibration at (½, ½, ¼), which the real one doesn't.", "A ferroelectric cell's permittivity is that of one frozen domain. So a dopant or strain that makes it more polar can lower it here, and yet raise it at room temperature, by bringing the Curie point nearer. No such permittivity has a check against measurements.", "A finer k-mesh moved a soft mode's force constant by up to 0.1 eV/Å² in rutile, anatase and SrTiO₃, which is about 3% of a permittivity of 100, and 30% of one of 1,000. Equivalent axes can differ by as much. Four cases were repeated whole on finer meshes, which moved their gaps by under 1%.", "In the first 63 repeats in Quantum ESPRESSO, with other potentials, PBEsol's 1/ε differed by a median 3%. Soft crystals differed more: KTaO₃'s permittivity was about 330 here and 2,500 there, and BaO's 109 and 75.", "A doped cell is one arrangement, and not an average over them. So the arrangement, and the cell's shape, can decide the sign of a change, and of a trend with the share.", "The learned potential slightly favours polar forms. Of the first 135 cells that were searched again from another seed, two ended lower, by 1 and 4 meV per formula unit. "], "doubts": ["Some of these results are doubtful; see the notes after them."], "static_permittivity_along_a_b_c": {"r²SCAN+rVV10": [43.7, 43.7, 55.2], "PBEsol": [44.5, 44.5, 54.5], "LDA": [48.4, 48.4, 66.5]}, "mean_static_permittivity": {"r²SCAN+rVV10": 47.5, "PBEsol": 47.8, "LDA": 54.4}, "principal_static_permittivities": {"r²SCAN+rVV10": [25.3, 55.5, 61.7], "PBEsol": [25.5, 55.0, 63.0], "LDA": [29.4, 66.9, 66.9]}, "optical_permittivity_along_a_b_c": {"PBEsol on the r²SCAN+rVV10 structure": [5.93, 5.93, 6.58], "PBEsol": [5.87, 5.87, 6.52], "LDA": [6.03, 6.03, 6.7]}, "along c (the most polarisable axis in PBEsol)": {"static_permittivity's_numerical_range": {"r²SCAN+rVV10": [53.6, 57.1], "PBEsol": [52.9, 56.3], "LDA": [63.7, 69.7]}, "permittivity_between_fields_of_±1_MV_per_cm": {"r²SCAN+rVV10": 59.5, "PBEsol": 56.8, "LDA": 148}, "polarisation_gained_in_each_field_uC_per_cm2": {"r²SCAN+rVV10": [4.4, 5.97], "PBEsol": [4.37, 5.52], "LDA": [5.05, 20.91]}, "energy_stored_in_each_field_J_per_cm3": {"r²SCAN+rVV10": [2.16, 3.22], "PBEsol": [2.14, 2.91], "LDA": [2.42, 11.77]}}, "soft_mode_along_a_b_c_per_cm": {"r²SCAN+rVV10": [266, 266, 208], "PBEsol": [183, 183, 111], "LDA": [23, 23, 87]}, "its_share_of_the_ions'_permittivity": {"r²SCAN+rVV10": [0.11, 0.11, 0.26], "PBEsol": [0.11, 0.11, 0.1], "LDA": [0.12, 0.12, 0.2]}, "the_cell's_lowest_and_highest_optical_vibration_per_cm": {"PBEsol": [37, 830]}, "gap_eV": {"r²SCAN+rVV10": 2.34, "PBEsol": 1.96, "LDA": 1.91, "HSE06": 3.58, "dielectric-dependent hybrid": 3.49}, "dielectric-dependent_hybrid's_share_of_exact_exchange": 0.163, "space_group": {"r²SCAN+rVV10": "Pm, whose arrangement is itself polar", "PBEsol": "Pm, whose arrangement is itself polar", "LDA": "Pm, whose arrangement is itself polar"}, "a_b_c_A": {"r²SCAN+rVV10": [4.655, 4.655, 3.058], "PBEsol": [4.666, 4.666, 3.05], "LDA": [4.614, 4.614, 3.027]}, "angles_deg": {"r²SCAN+rVV10": [90.1, 89.9, 93.4], "PBEsol": [90.1, 89.9, 93.6], "LDA": [90.1, 89.9, 93.2]}, "volume_per_formula_unit_A3": {"r²SCAN+rVV10": 33.08, "PBEsol": 33.14, "LDA": 32.18}, "mean_polar_shift_of_Ti_along_a_b_c_A": {"r²SCAN+rVV10": [-0.04, 0.04, 0.017], "PBEsol": [-0.042, 0.042, 0.021], "LDA": [-0.037, 0.037, 0.011]}, "polarisation_of_the_ions'_shifts_by_formal_charges_uC_per_cm2": {"r²SCAN+rVV10": 8.2, "PBEsol": 8.7, "LDA": 7.4}, "what_explains_them_in_r²SCAN+rVV10": {"by_element": {"Lu": {"mean_bond_A": 2.169, "shortest_bond_A": 2.133, "coordination": 6.0, "largest_shift_A": 0.14, "mean_PBEsol_born_charge_along_a_b_c_e": [4.09, 4.09, 4.93]}, "Ti": {"mean_bond_A": 1.922, "shortest_bond_A": 1.744, "coordination": 5.2, "largest_shift_A": 0.4, "mean_PBEsol_born_charge_along_a_b_c_e": [5.47, 5.47, 6.28]}, "O": {"largest_shift_A": 0.26, "mean_PBEsol_born_charge_along_a_b_c_e": [-2.73, -2.73, -3.16]}}, "framework's_bonds": {"ideal": 69, "lost": 0, "new": 0}, "cations_on_the_sites_beside_each_anion_vacancy": ["Ti Ti Ti"], "valence_edge": {"over_the_mean_potential_at_the_oxygen_cores_eV": 122.64, "elements'_shares": {"O": 0.98}}, "conduction_edge": {"over_the_mean_potential_at_the_oxygen_cores_eV": 124.98, "elements'_shares": {"Ti": 0.89, "O": 0.09}}}, "changes": {"from": "rutile TiO₂, stress-free", "1000 over the mean static permittivity": {"r²SCAN+rVV10": 17.9, "PBEsol": 18.8, "LDA": 14.3, "methods_agree_on_the_sign": "yes"}, "the permittivity between fields of ±1 MV/cm along the most polarisable axis": {"r²SCAN+rVV10": -244.5, "PBEsol": -358.2, "LDA": -124.0, "methods_agree_on_the_sign": "yes"}, "the gap, in eV": {"r²SCAN+rVV10": 0.13, "PBEsol": 0.09, "LDA": 0.07, "HSE06": 0.18, "dielectric-dependent hybrid": 0.49, "methods_agree_on_the_sign": "yes"}}, "r²SCAN+rVV10_structure": {"cell_A": [[4.517, 4.516, 0.0], [4.79, -4.79, 0.01], [-0.009, 0.009, -9.175]], "fractional_positions": {"Lu": "0.0000 0.4990 0.8358; 0.5000 0.0219 0.8348", "Ti": "0.0000 0.4598 0.4976; 0.0000 0.4667 0.1750; 0.0000 0.9785 0.6547; 0.5000 0.0379 0.4955; 0.0000 0.9700 0.3221; 0.5000 0.9436 0.1735; 0.0000 0.0082 0.9923; 0.5000 0.5045 0.6675; 0.5000 0.5333 0.3597; 0.5000 0.5326 0.9809", "O": "0.0000 0.1806 0.8395; 0.0000 0.8191 0.8311; 0.2044 0.5013 0.6480; 0.0000 0.1965 0.4984; 0.0000 0.8103 0.4935; 0.2019 0.4897 0.3320; 0.0000 0.1931 0.1702; 0.0000 0.7984 0.1741; 0.2149 0.4891 0.0234; 0.5000 0.3366 0.8325; 0.2988 0.0131 0.6451; 0.7012 0.0131 0.6451; 0.5000 0.3190 0.4961; 0.3080 0.0082 0.3286; 0.6920 0.0082 0.3286; 0.3008 0.0008 0.0255; 0.6992 0.0008 0.0255; 0.5000 0.6995 0.8286; 0.5000 0.7072 0.5003; 0.5000 0.6742 0.1744; 0.7956 0.5013 0.6480; 0.7981 0.4897 0.3320; 0.7851 0.4891 0.0234"}}, "notes_on_the_results": {"doubts": ["In the LDA a field of 1 MV/cm polarises it over 50% more than its static permittivity would, so it's probably driven into or near another form, and may not come back.", "In r²SCAN+rVV10, PBEsol and the LDA the cell is polar, so its permittivity may be a frozen ferroelectric's, and far from that at room temperature."]}, "run_times": ["a search with the learned potential PET-MAD, 3 runs (35 atoms): 288 to 367 s each on 16 vCPUs (AMD EPYC, Intel Xeon).", "a search with the learned potential PET-MAD, 3 runs (35 atoms): 299 to 392 s each on 32 vCPUs (AMD EPYC).", "PBEsol relaxation in VASP, 13 runs (35 atoms): 240 to 860 s each on 32 vCPUs (AMD EPYC, Intel Xeon).", "PBEsol forces on displaced atoms in VASP, 23 runs (35 atoms): 1,575 to 2,721 s each on 32 vCPUs (AMD EPYC, Intel Xeon).", "r²SCAN+rVV10 relaxation in VASP, 6 runs (35 atoms): 676 to 1,690 s each on 32 vCPUs (AMD EPYC).", "PBEsol permittivity and Born charges by perturbation theory in VASP, 3 runs (35 atoms): 1,528 to 2,948 s each on 32 vCPUs (AMD EPYC).", "r²SCAN+rVV10 forces on displaced atoms in VASP, 19 runs (35 atoms): 570 to 1,780 s each on 32 vCPUs (AMD EPYC, Intel Xeon).", "LDA relaxation in VASP, 5 runs (35 atoms): 287 to 1,334 s each on 32 vCPUs (AMD EPYC, Intel Xeon).", "LDA forces on displaced atoms in VASP, 12 runs (35 atoms): 264 to 2,639 s each on 32 vCPUs (AMD EPYC, Intel Xeon).", "r²SCAN+rVV10 relaxation under constant forces in VASP, 3 runs (35 atoms): 607 to 1,335 s each on 32 vCPUs (AMD EPYC).", "r²SCAN+rVV10 levels on a fine mesh in VASP (35 atoms): 589 s on 32 vCPUs (AMD EPYC).", "PBEsol relaxation under constant forces in VASP, 2 runs (35 atoms): 313 to 417 s each on 32 vCPUs (AMD EPYC, Intel Xeon).", "PBEsol levels on a fine mesh in VASP, 4 runs (35 atoms): 494 to 587 s each on 32 vCPUs (AMD EPYC).", "LDA permittivity and Born charges by perturbation theory in VASP (35 atoms): 1,651 s on 32 vCPUs (Intel Xeon).", "LDA relaxation under constant forces in VASP, 3 runs (35 atoms): 355 to 1,216 s each on 32 vCPUs (AMD EPYC).", "LDA levels on a fine mesh in VASP (35 atoms): 318 s on 32 vCPUs (AMD EPYC).", "HSE06 single point in VASP, 3 runs (35 atoms): 1,348 to 2,177 s each on 32 vCPUs (AMD EPYC, Intel Xeon).", "dielectric-dependent hybrid single point in VASP (35 atoms): 1,732 s on 32 vCPUs (AMD EPYC)."]}